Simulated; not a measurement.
{"subject": "InGaZnO₄ with Al on 6.25% of the Zn sites (7.7×10²⁰ cm⁻³)", "series": ["Dopants on 6.25% of the Zn sites of InGaZnO₄ (7.7×10²⁰ cm⁻³)", "Al on Zn in InGaZnO₄"], "host": {"name": "InGaZnO₄", "space_group": "R3m", "conventional_vectors_ang": {"a": [-1.655, 2.867, 0.0], "b": [3.311, 0.0, 0.0], "c": [0.0, 0.0, -25.765]}, "about": "Its lattice was relaxed beforehand in our DFT code, with r²SCAN. It's a crystal with its Ga and Zn in separate layers. Real IGZO has those mixed, and in transistors is mostly amorphous.", "conduction_edge_at": "Γ", "valence_edge_at": "0.33 of the way from Γ to Z"}, "cell": {"about": "One neutral dopant in a periodic cell with the undoped lattice, so the dopants form an ordered array, all of them substitutional, with no pairs, clusters or compensating defects. It doesn't show whether so much can be dissolved, or how much of it would be active in a real sample. In particular, one neutral dopant can't form a negative DX centre by taking another's electron.", "formula": "Zn15In16Ga16O64Al", "nearest_dopants_apart_ang": 11.5, "vectors_ang": [[-6.621, 3.823, 8.588], [6.621, 3.823, 8.588], [0.0, 7.646, -8.588]]}, "structure": {"method": "r²SCAN in VASP 6.6.1 (our patched build), on a k-mesh of 3×3×3, through Γ, with our own optimiser. PBEsol first relaxed 6 starts with no symmetry in a cell of 63 atoms: the dopant on its site, with its neighbours moved out or in, with a bond broken in either of two ways, and shaken. r²SCAN then relaxed the lowest few there, each with the symmetry that it nearly had, and the best once more with no symmetry and a bond stretched. The lowest, and up to three others that might be lower at this concentration, were then relaxed in this cell. A form with less symmetry is taken only if it's lower by about 0.03 eV. In r²SCAN, a dopant whose valence differs from the replaced atom's began with a moment, and unless one is given lost it, or was lower without it. A hybrid's own relaxation, which wasn't run, might trap a carrier that this leaves free.", "site": "Zn site, beside 4 O", "point_group": "3m", "keeps_the_site's_symmetry": true, "dopant's_move_ang": 0.01, "bonds_ang": ["O 1.807", "O 1.807", "O 1.807", "O 1.812"], "the_replaced_atom's_bonds_ang": ["O 1.969", "O 1.993", "O 1.993", "O 1.993"], "atoms_near_the_dopant_ang": ["Al 0.000 0.000 0.000", "O 1.507 -0.870 0.487", "O -1.507 -0.870 0.487", "O 0.000 1.741 0.487", "O 0.000 0.000 -1.812", "O 0.000 0.000 2.478", "Ga 1.645 -0.950 2.563", "Ga -1.645 -0.950 2.563", "Ga 0.000 1.900 2.563", "Zn 1.660 2.860 0.000", "Zn -1.647 -2.868 0.000", "Zn -1.660 2.860 0.000", "Zn -3.307 0.008 0.000", "Zn 1.647 -2.868 0.000", "Zn 3.307 0.008 0.000", "In 1.663 -0.960 -3.022", "In -1.663 -0.960 -3.022", "In 0.000 1.920 -3.022", "O 1.648 2.862 -1.967", "O -1.654 -2.858 -1.967", "O -1.648 2.862 -1.967", "O -3.302 -0.003 -1.967", "O 1.654 -2.858 -1.967", "O 3.302 -0.003 -1.967", "O 0.000 -3.829 0.553", "O 3.316 1.914 0.553", "O -3.316 1.914 0.553", "O -1.656 -2.835 2.455", "O 1.628 2.851 2.455", "O -3.283 -0.016 2.455", "O -1.628 2.851 2.455", "O 1.656 -2.835 2.455", "O 3.283 -0.016 2.455"]}, "lattice_strain": {"method": "r²SCAN in VASP 6.6.1 (our patched build): the doped cell's stress, less the undoped cell's and corrected for the plane waves' cutoff and the forces left on its atoms, over the host's stiffness. This is the strain that would free the cell, to first order, averaged over the dopant's orientations. It includes the free carriers' own effect. The bands below are at the undoped lattice, and the gap's further change is the undoped host's under this strain, in r²SCAN.", "known_error": "Against measured lattices, for 17 dopants in Si, Ge, diamond, GaAs, GaSb and two oxides, the median error in the strain over the dopants' density was 0.25 Å³, or 9%, with every sign right, which passed our check. In those oxides, Nb's in SrTiO₃ was 1% too large, and Sn's in In₂O₃ 37% too small. It has no layered host.", "mean_linear_strain_percent": 0.01, "by_axis_percent": {"across c": 0.046, "along c": -0.06}, "linear_strain_over_the_dopants'_density_ang3": 0.14, "gap's_further_change_eV": 0.001}, "bands": {"method": "Each method is a self-consistent run in VASP 6.6.1 (our patched build) on the structure above, with a Gaussian smearing of 0.08 eV and no spin–orbit coupling. Our own script unfolds its orbitals by projecting them on the host's Bloch states. A doped cell's band edge is where most of the weight of the host's edge state has gone, so the dopant's own states may lie in the gap beyond it. Where the dopant splits degenerate states, an edge or valley is the mean of those that fold onto one k-point of the cell. Changes are from the same cell with no dopant, and an edge's own shift is against the mean potential at the cores of the host's atoms beyond the dopant's neighbours. A share on an atom is that of the weight within all the atoms' spheres. Carriers count as free where over half of their orbital (or 35%, if that gives a whole number of them) lies on the host's few states nearest the edge, or nearly all on its nearest dozen, and the edge itself holds some. Two filled orbitals that share one such state evenly count as one. The plane waves reach 430 eV, with the PAW files Al_GW, Ga_d_GW, In_d_GW, O_GW and Zn_GW. The undoped host's Fermi surface for that many carriers comes from fine k-meshes of its primitive cell, in the same method, at 0 K, and gives the rigid bands' values. The unfolded band's shift and slope at one pair of k-points then give the values with the dopant, and those with the same carriers in a uniform background in its place. Those points lie away from the array's Bragg planes, on HSE06's surface for the nearest of 0.5, 1, 2 or 3 carriers in the cell. An ordered array also slows an orbital just by mixing in the host's states that it folds nearby, as a random alloy wouldn't. So the slope is divided by that which the same mixture of up to 14 of the nearest would have in the rigid bands. The Fermi level and the edges keep the array's repulsion between those states, except among nearly level ones, whose mean is taken. The optical mass is ne²/ε₀ωp², with ωp unscreened, so a measured plasma edge lies lower by about √ε∞. It has no enhancement by phonons. None of these functionals has the carriers' dynamical screening, which narrows a real doped crystal's gap, and only the hybrid has part of their exchange. The absorption edge is the lowest vertical transition that the carriers don't block, whether or not it's allowed, with no excitons or band tails. The band that holds no carriers is taken to shift as its edge does. The array folds host states near the conduction edge onto each other, and the dopant's self-consistent potential mixes them. The scattering potential is the root-mean-square matrix element between those that first become nearly level, about 1.09 eV from the edge and 0.60 Å⁻¹ apart, times the cell's volume. Where a second band is nearly level at the same wavevector, the mean includes the element with it too, which may be zero by symmetry. In the Born approximation the rate of scattering between them goes as its square. It isn't a mobility, and says nothing of scattering between other states. It's left out where the dopant mixes them strongly with further levels.", "known_error": "The masses missed our check against measured plasma energies: for 10 pairs of host and dopant, HSE06's median error was 32%, and the meta-GGAs' 19 to 34%. In HSE06, Mo in In₂O₃ got no mass, and counts as a miss. P in Ge was within 1%, Sn in In₂O₃ about 10% too light, C in GaAs 45% too heavy, and Nb in SrTiO₃ 65% too light. Two labs' masses for Al in ZnO themselves differ by a factor of 1.8. The rise of the absorption edge, or of the Fermi level over the valence edge, missed our check: for 10 donors in oxides and GaN, HSE06's was always above the measured one, by a median of 0.24 eV, or 82%, and the meta-GGAs' by 0.23 to 0.29 eV. It had the right order in 39 of the 41 pairs of one lab's samples that differ by over 0.05 eV. The gap's narrowing by carriers missed our check: for Si in β-Ga₂O₃ and Zn in GaAs, HSE06 gave only about 12% of that inferred from measurements, and the meta-GGAs about 5%. In our tests on F in ZnO and Al in Si, a cutoff of 620 eV with finer grids moved the meta-GGAs' change of gap, Fermi level and mass by at most 1%. For Al in 54 atoms of Si, a finer k-mesh moved HSE06's by 3%, 1% and under 1%. The array's shape matters. For 147 dopants in two shapes of cell, scaled to one concentration, r²SCAN's change of gap differed by a median of 0.012 eV (28% of it), and for one in ten by over 0.04 eV, or more than its own size. Between two shapes of cell, for 120 donors and acceptors in r²SCAN, the dopant's effect on the Fermi level differed by a median of 0.006 eV (2% of its depth), and for one in ten by over 0.04 eV (9%). Its effect on the mass differed by under 4% of the mass for nine in ten.", "r²SCAN, a meta-GGA": {"k_mesh": "3×3×3, through Γ", "spin": "It was run without spin.", "outcome": "Each dopant gives 1 free electron to the host's conduction band, or 7.7×10²⁰ cm⁻³.", "undoped_gap_eV": 1.746, "gap_change_eV": 0.031, "conduction_edge": {"shift_eV": -0.027, "weight_kept_percent": 100, "on_the_dopant_percent": 0.4}, "valence_edge": {"shift_eV": -0.059, "weight_kept_percent": 85, "on_the_dopant_percent": 0.1}, "free_electrons": {"with_the_dopant": {"fermi_level_above_the_conduction_edge_eV": 0.995, "fermi_level_above_the_valence_edge_eV": 2.773, "absorption_edge's_rise_eV": 1.028, "optical_mass_in_electron_masses": 0.392, "unscreened_plasma_energy_eV": 1.64}, "undoped_in_a_uniform_background": {"gap_change_eV": -0.001, "fermi_level_above_the_conduction_edge_eV": 1.003, "absorption_edge's_rise_eV": 1.003, "optical_mass_in_electron_masses": 0.389, "unscreened_plasma_energy_eV": 1.65}, "undoped_with_rigid_bands": {"fermi_level_above_the_conduction_edge_eV": 1.0, "absorption_edge's_rise_eV": 1.001, "optical_mass_in_electron_masses": 0.39, "optical_mass_by_axis": {"across c": 0.388, "along c": 0.394}, "unscreened_plasma_energy_eV": 1.65, "states_at_the_fermi_level_per_eV_cm3": 1.5e+21}}, "band_at_the_fermi_surface": {"slope_over_the_undoped_band's": 1.0, "with_only_the_seven_nearest_put_down_to_the_array": 1.0, "with_the_array's_own_slowing": 1.0, "weight_kept_percent": 99, "on_the_dopant_percent": 0.2, "on_the_replaced_atom_when_undoped_percent": 0.5}, "scattering_potential_for_electrons_eV_ang3": 3.0}, "TASK, a meta-GGA made for band gaps": {"k_mesh": "3×3×3, through Γ", "spin": "It was run without spin.", "outcome": "Each dopant gives 1 free electron to the host's conduction band, or 7.7×10²⁰ cm⁻³.", "undoped_gap_eV": 2.672, "gap_change_eV": 0.011, "conduction_edge": {"shift_eV": -0.051, "weight_kept_percent": 100, "on_the_dopant_percent": 0.3}, "valence_edge": {"shift_eV": -0.062, "weight_kept_percent": 85, "on_the_dopant_percent": 0.1}, "free_electrons": {"with_the_dopant": {"fermi_level_above_the_conduction_edge_eV": 0.916, "fermi_level_above_the_valence_edge_eV": 3.599, "absorption_edge's_rise_eV": 0.929, "optical_mass_in_electron_masses": 0.402, "unscreened_plasma_energy_eV": 1.62}, "undoped_in_a_uniform_background": {"gap_change_eV": -0.023, "fermi_level_above_the_conduction_edge_eV": 0.925, "absorption_edge's_rise_eV": 0.905, "optical_mass_in_electron_masses": 0.398, "unscreened_plasma_energy_eV": 1.63}, "undoped_with_rigid_bands": {"fermi_level_above_the_conduction_edge_eV": 0.918, "absorption_edge's_rise_eV": 0.921, "optical_mass_in_electron_masses": 0.401, "optical_mass_by_axis": {"across c": 0.396, "along c": 0.413}, "unscreened_plasma_energy_eV": 1.62, "states_at_the_fermi_level_per_eV_cm3": 1.5e+21}}, "band_at_the_fermi_surface": {"slope_over_the_undoped_band's": 1.0, "with_only_the_seven_nearest_put_down_to_the_array": 1.0, "with_the_array's_own_slowing": 0.99, "weight_kept_percent": 99, "on_the_dopant_percent": 0.2, "on_the_replaced_atom_when_undoped_percent": 0.5}, "scattering_potential_for_electrons_eV_ang3": 3.0}, "LAK, a meta-GGA made for gaps and bonding": {"k_mesh": "3×3×3, through Γ", "spin": "It was run without spin.", "outcome": "Each dopant gives 1 free electron to the host's conduction band, or 7.7×10²⁰ cm⁻³.", "undoped_gap_eV": 1.978, "gap_change_eV": 0.038, "conduction_edge": {"shift_eV": -0.021, "weight_kept_percent": 100, "on_the_dopant_percent": 0.4}, "valence_edge": {"shift_eV": -0.059, "weight_kept_percent": 85, "on_the_dopant_percent": 0.1}, "free_electrons": {"with_the_dopant": {"fermi_level_above_the_conduction_edge_eV": 0.966, "fermi_level_above_the_valence_edge_eV": 2.982, "absorption_edge's_rise_eV": 1.006, "optical_mass_in_electron_masses": 0.395, "unscreened_plasma_energy_eV": 1.64}, "undoped_in_a_uniform_background": {"gap_change_eV": 0.01, "fermi_level_above_the_conduction_edge_eV": 0.973, "absorption_edge's_rise_eV": 0.984, "optical_mass_in_electron_masses": 0.393, "unscreened_plasma_energy_eV": 1.64}, "undoped_with_rigid_bands": {"fermi_level_above_the_conduction_edge_eV": 0.971, "absorption_edge's_rise_eV": 0.973, "optical_mass_in_electron_masses": 0.393, "optical_mass_by_axis": {"across c": 0.39, "along c": 0.399}, "unscreened_plasma_energy_eV": 1.64, "states_at_the_fermi_level_per_eV_cm3": 1.5e+21}}, "band_at_the_fermi_surface": {"slope_over_the_undoped_band's": 1.0, "with_only_the_seven_nearest_put_down_to_the_array": 1.0, "with_the_array's_own_slowing": 0.99, "weight_kept_percent": 99, "on_the_dopant_percent": 0.2, "on_the_replaced_atom_when_undoped_percent": 0.5}, "scattering_potential_for_electrons_eV_ang3": 3.0}, "no_result": {"HSE06": "It wasn't run in this cell."}, "agreement": "The methods agree on the number of free carriers. At the undoped lattice the gap widens in r²SCAN, TASK and LAK. Against the rigid bands', the optical mass changes by no more than 8% in r²SCAN, TASK and LAK."}, "run_times": ["PBEsol relaxation of a doped cell in VASP, 6 runs (63 atoms): 276 to 668 s each on 8 vCPUs (AMD EPYC).", "r²SCAN relaxation of a doped cell in VASP, 5 runs (63 to 112 atoms): 1,210 to 3,850 s each on 32 vCPUs (AMD EPYC, Intel Xeon).", "r²SCAN bands of the doped cell in VASP (112 atoms): 1,495 s on 32 vCPUs (AMD EPYC).", "r²SCAN bands of the undoped cell in VASP (112 atoms): 1,329 s on 32 vCPUs (Intel Xeon).", "r²SCAN bands of the undoped cell with carriers in a uniform background in VASP (112 atoms): 1,928 s on 32 vCPUs (AMD EPYC).", "TASK bands of the doped cell in VASP (112 atoms): 6,514 s on 32 vCPUs (AMD EPYC).", "TASK bands of the undoped cell in VASP (112 atoms): 3,031 s on 32 vCPUs (AMD EPYC).", "TASK bands of the undoped cell with carriers in a uniform background in VASP (112 atoms): 2,335 s on 32 vCPUs (AMD EPYC).", "LAK bands of the doped cell in VASP (112 atoms): 1,672 s on 32 vCPUs (AMD EPYC).", "LAK bands of the undoped cell in VASP (112 atoms): 1,080 s on 32 vCPUs (Intel Xeon).", "LAK bands of the undoped cell with carriers in a uniform background in VASP (112 atoms): 1,717 s on 32 vCPUs (AMD EPYC).", "r²SCAN stress of the doped cell in VASP (112 atoms): 2,081 s on 32 vCPUs (AMD EPYC).", "r²SCAN stress of the undoped cell in VASP (112 atoms): 1,818 s on 32 vCPUs (AMD EPYC)."]}